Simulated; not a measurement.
{"formula": "Cs3Ca2USe6", "space_group": "C2/m", "property": "altermagnetism and spin splitting", "method": {"name": "r²SCAN+rVV10", "program": "dft", "known_error": "Its classing of a given order agreed with a second analysis for all 137 antiferromagnets in our tests, so it is as sure as the calculated order and structure."}, "notes": ["These values belong to the calculated collinear order, which may well not be the real one, and another order would have others.", "The values leave out spin–orbit coupling.", "The remaining notes are on the crystal's structure and ground state.", "A partly filled 5f shell has several states in r²SCAN, and a calculation can end in one that is up to 0.1 eV per atom above the lowest, with another gap and another ranking of the magnetic orders.", "The moments on uranium are the spins alone, without the orbital moment, which opposes the spin and is usually as large or larger. The real moments on uranium, and their order, may be quite different, or they may vanish.", "r²SCAN puts the filled 5f levels of uranium too high and the empty ones too low, so the real gap may be much wider than r²SCAN's.", "With spin–orbit coupling a gap in r²SCAN+rVV10 is usually too narrow, so it needn't be nearer the real one than the gap without.", "r²SCAN+rVV10 can choose the wrong magnetic order, or give one to a crystal that really has none."], "caution": "The crystal's structure or ground state is in some doubt; see the notes after the results.", "values": {"is_altermagnet": false, "largest_spin_moment_within_a_sphere_μB": 1.35}, "structure": {"cell": {"a": 7.398, "b": 12.795, "c": 8.629, "beta": 106.45}, "sites": [["Cs", "2a", 0, 0, 0], ["Cs", "4g", 0, 0.325, 0], ["Ca", "4h", 0, 0.1659, 0.5], ["U", "2d", 0, 0.5, 0.5], ["Se", "4i", 0.2518, 0, 0.69], ["Se", "8j", 0.2181, 0.3438, 0.6856]], "relaxed_in": "r²SCAN+rVV10", "starting_structure": "a calculated one from the Alexandria database"}, "ground_state": {"method": "r²SCAN+rVV10", "program": "dft", "energy_above_hull_meV_per_atom": 0, "magnetic_order": "antiferromagnetic"}, "notes_on_the_results": {"notes": ["In the calculated order, spins are opposed in 2/3 of the U–U pairs at 7.39 Å and in none at 8.63 Å. The real crystal's pattern can be another.", "It isn't an altermagnet, since a translation takes one spin's atoms to the other's, which makes the two spins' bands the same at every k-point. None of the orders that were searched is one.", "The remaining notes are on the crystal's structure and ground state.", "The spins lie 7.4 Å or more apart and hardly couple, so they would be paramagnetic at all but the lowest temperatures.", "The ground state's band edges weren't searched for again with spin–orbit coupling, so its gap with that may be too wide."]}}